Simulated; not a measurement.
{"property": "core-level binding energies and their shifts (XPS)", "surface": "Mo(110), with half a layer of O in threefold hollows (2×1)", "species": "BuSH (butanethiol), adsorbed whole. Its S is bonded to 1 Mo of the surface.", "structure_from": "r²SCAN+rVV10 in our DFT code relaxed it, after a search with a learned potential. It's the lowest structure found in which the adsorbate stays whole, but the search also met a lower product of a reaction. In that functional it lies at -1.45 eV from the clean slab and the free adsorbate.", "series": ["Core levels after adsorption of H2S and the thiols, RSH, on Mo(110), with half a layer of O in threefold hollows (2×1), changing the group R", "Core levels after adsorption of butyl compounds, BuX, on Mo(110), with half a layer of O in threefold hollows (2×1), changing the head group X", "Core levels after adsorption of BuSH on metals with adsorbed O, changing the metal, with its usual cover of O", "Core levels after adsorption of BuSH on the metals, nitrides and oxides that meet in selective deposition, changing the surface"], "slab": "The slab was cut from the bulk crystal, with 4 atomic layers. The lowest 2 are held at the bulk's places. Here its cell has 64 Mo, 8 O, 4 C, S and 10 H in all, on 1.12 nm², which makes 0.89 of the added species per nm². The pattern of O is borrowed from W(110).", "definition": "A binding energy is the energy that takes one electron out of that atom's core shell, with the other electrons relaxed and the nuclei held, as in the main line of an X-ray photoelectron spectrum (XPS). It counts from the Fermi level. For a shift from a gas, the clean face's work function is added. A shift is this line less the other, so that a positive one is a higher binding energy. Its initial-state part is the change in the depth of the shell's Kohn–Sham level without a hole, and its final-state part is the rest, which is negative where the hole is better screened. Satellites, multiplets and vibrations are left out.", "method": "Plane-wave PAW DFT in VASP 6.6.1, in r²SCAN, RPBE and PBEsol, all on that one structure, with a cutoff of 450 eV, real-space projectors, Gaussian smearing of 0.15 eV, a Γ-centred 3×3 mesh, and the Coulomb kernel cut off across the vacuum. The PAW files are Mo_sv, O, C, S_GW and H. Each energy is the difference of two self-consistent total energies, with and without the hole (ΔSCF). The hole is spherical and has no spin, and the rest of the core is frozen. The runs have no spin. The electron goes to the Fermi level. Our own classical correction, for a charge and its mirror image with the calculated dipole, takes out the repulsion of the hole's periodic images. Charges are Bader's, from critic2, and count the hole's own. They're only a rough guide to a shift, since a hole makes its atom's basin swell, and the border between two atoms of one element moves easily. So a species' gain of Bader electrons overstates what the hole draws from the slab, most of all where its atom is bonded to the surface. A bond here is a distance within about 0.4 Å of the sum of two covalent radii.", "scale": "The calculation gives only differences, so each functional is made to match one measured line of each element, which no shift depends on: S 2p3/2 at 170.2 eV in H2S gas (as given by Jolly, 1980); C 1s at 290.84 eV in CH4 gas (as given by Wang and Chong, 2025); Mo 3d5/2 at 227.9 eV from the Fermi level in molybdenum (as given by the X-Ray Data Booklet).", "known_errors": "Our lab check was on faces of metals, clean and with atoms or small molecules. r²SCAN missed 19 measured shifts of the substrate's own top atoms by 0.07 eV on average, or 20% of their mean size (RPBE by 0.06 eV and PBEsol by 0.06 eV), and by 0.1 at most, and had the right sign in 15 of the 15 of 0.2 eV or more. It missed 34 binding energies by 0.20 eV on average, or 0.05% (RPBE by 0.26 eV and PBEsol by 0.27 eV), and by 0.7 at most. In a change of those from one species or surface to another it missed by 0.29 eV, or 23% of the changes' mean size. That met our own marks. It had no case like this one, with such a species on this sort of substrate, so these values' errors may be larger. On the molecules by which we chose the PAW files, r²SCAN's shifts differed on average from those of all-electron PySCF, whose whole core relaxes, by 0.29 eV for S (6%; 6 molecules; 0.05 eV in the final-state part alone), 0.05 eV for C (1%; 10 molecules; 0.03 eV in the final-state part alone) and 0.17 eV for Mo (3%; 4 molecules; 0.04 eV in the final-state part alone). In tests on Al, Cu or Ru, a line moved by 0.02 eV on average and 0.07 at most with the holes twice as far apart, at the same coverage (6 holes, in PBEsol); by 0.01 eV on average and 0.02 at most with a finer k-mesh (6 holes, in PBEsol); by 0.04 eV on average and 0.14 at most with a cutoff of 600 eV and exact projectors (6 holes, in r²SCAN). At the top of a tall species the holes' distance moved one by 0.11 eV. No thicker slab of a metal was tested. No shift of a surface species from a free molecule was checked against measurements, and such a one also has the error of the face's vacuum level. The lines are for this coverage, and include the field of the species in the other cells. In three PBEsol tests outside metals, a quarter of the coverage moved a line by 0.14 to 0.37 eV, or 14 to 27% of the species' change to the vacuum level. A line also depends on its structure: bonds 0.02 Å shorter moved one molecule's Hf 4f by 0.22 eV.", "substrate": {"about": "Its own lines are of a hole in a supercell of 64 atoms of the bulk crystal, at the slab's calculated lattice. The scales' crystals have lattices of their own, so even a pure metal's line can differ a little from the one that sets its scale.", "binding_energy_eV": {"Mo 3d5/2": {"r²SCAN": 227.9, "RPBE": 227.9, "PBEsol": 227.9}}, "clean_face's_work_function_eV": {"r²SCAN": 5.09, "RPBE": 4.9, "PBEsol": 5.16}, "work_function_with_the_species_in_r²SCAN_eV": 4.08}, "lines": [{"line": "S 2p3/2", "atom": "S1", "which_is": "S in BuSH, bonded to H and C, and to Mo of the surface", "atoms_like_it_with_itself": 1, "bond_lengths_ang": {"H": [1.35], "C": [1.83], "surface Mo": [2.59]}, "height_over_the_clean_face's_outermost_heavy_atom_ang": 1.4, "binding_energy_eV": {"r²SCAN": 163.69, "RPBE": 163.68, "PBEsol": 163.64}, "shifts": [{"from": "free BuSH's S bonded to H and C", "eV": {"r²SCAN": -0.26, "RPBE": -0.44, "PBEsol": -0.29}, "initial-state_part_in_r²SCAN_eV": 2.53, "final-state_part_in_r²SCAN_eV": -2.79}], "in_r²SCAN": {"bader_charge_without_and_with_the_hole_e": [-0.06, -0.15], "species'_gain_of_bader_electrons_with_the_hole": 0.54, "correction_for_the_hole's_images_already_included_eV": -0.03}}, {"line": "C 1s", "atom": "C2", "which_is": "C in BuSH, bonded to 2 H, C and S", "atoms_like_it_with_itself": 1, "bond_lengths_ang": {"H": [1.09, 1.09], "C": [1.51], "S": [1.83]}, "height_over_the_clean_face's_outermost_heavy_atom_ang": 2.4, "binding_energy_eV": {"r²SCAN": 285.28, "RPBE": 285.26, "PBEsol": 285.25}, "shifts": [{"from": "free BuSH's C bonded to 2 H, C and S", "eV": {"r²SCAN": -0.91, "RPBE": -1.05, "PBEsol": -0.92}, "initial-state_part_in_r²SCAN_eV": 1.4, "final-state_part_in_r²SCAN_eV": -2.31}], "in_r²SCAN": {"bader_charge_without_and_with_the_hole_e": [-0.12, -1.09], "species'_gain_of_bader_electrons_with_the_hole": 0.56, "correction_for_the_hole's_images_already_included_eV": -0.06}}, {"line": "C 1s", "atom": "C3", "which_is": "C in BuSH, bonded to 2 H and 2 C", "atoms_like_it_with_itself": 1, "bond_lengths_ang": {"H": [1.09, 1.1], "C": [1.52, 1.52]}, "height_over_the_clean_face's_outermost_heavy_atom_ang": 2.8, "doubt": "With a hole in every cell the work function is under 2 eV, so the species probably draws too many electrons. In one such test, putting the holes twice as far apart cut those by 30%, and the line by 0.11 eV.", "binding_energy_eV": {"r²SCAN": 284.98, "RPBE": 285.02, "PBEsol": 284.94}, "shifts": [{"from": "free BuSH's C bonded to 2 H and 2 C (the one at 290.70 eV in r²SCAN, 1.52 and 1.53 Å from its heavy neighbours)", "eV": {"r²SCAN": -0.62, "RPBE": -0.72, "PBEsol": -0.66}, "initial-state_part_in_r²SCAN_eV": 0.96, "final-state_part_in_r²SCAN_eV": -1.58}], "in_r²SCAN": {"bader_charge_without_and_with_the_hole_e": [0.04, -1.08], "species'_gain_of_bader_electrons_with_the_hole": 0.3, "correction_for_the_hole's_images_already_included_eV": -0.2}}, {"line": "C 1s", "atom": "C4", "which_is": "C in BuSH, bonded to 2 H and 2 C", "atoms_like_it_with_itself": 1, "bond_lengths_ang": {"H": [1.1, 1.11], "C": [1.51, 1.52]}, "height_over_the_clean_face's_outermost_heavy_atom_ang": 2.2, "binding_energy_eV": {"r²SCAN": 284.74, "RPBE": 284.75, "PBEsol": 284.7}, "shifts": [{"from": "free BuSH's C bonded to 2 H and 2 C (the one at 290.65 eV in r²SCAN, 1.52 and 1.53 Å from its heavy neighbours)", "eV": {"r²SCAN": -0.81, "RPBE": -0.94, "PBEsol": -0.85}, "initial-state_part_in_r²SCAN_eV": 1.36, "final-state_part_in_r²SCAN_eV": -2.17}], "in_r²SCAN": {"bader_charge_without_and_with_the_hole_e": [0.02, -1.08], "species'_gain_of_bader_electrons_with_the_hole": 0.38, "correction_for_the_hole's_images_already_included_eV": -0.1}}, {"line": "C 1s", "atom": "C5", "which_is": "C in BuSH, bonded to 3 H and C", "atoms_like_it_with_itself": 1, "bond_lengths_ang": {"H": [1.09, 1.09, 1.1], "C": [1.52]}, "height_over_the_clean_face's_outermost_heavy_atom_ang": 2.7, "doubt": "With a hole in every cell the work function is under 2 eV, so the species probably draws too many electrons. In one such test, putting the holes twice as far apart cut those by 30%, and the line by 0.11 eV.", "binding_energy_eV": {"r²SCAN": 284.62, "RPBE": 284.67, "PBEsol": 284.55}, "shifts": [{"from": "free BuSH's C bonded to 3 H and C", "eV": {"r²SCAN": -0.93, "RPBE": -1.03, "PBEsol": -0.97}, "initial-state_part_in_r²SCAN_eV": 0.86, "final-state_part_in_r²SCAN_eV": -1.79}], "in_r²SCAN": {"bader_charge_without_and_with_the_hole_e": [-0.04, -1.11], "species'_gain_of_bader_electrons_with_the_hole": 0.3, "correction_for_the_hole's_images_already_included_eV": -0.19}}, {"line": "Mo 3d5/2", "atom": "Mo6", "which_is": "surface Mo bonded to O and 10 Mo, and to S of the species", "atoms_like_it_with_itself": 1, "bond_lengths_ang": {"O": [2.11], "Mo": "2.60 to 3.25", "species S": [2.59]}, "height_over_the_clean_face's_outermost_heavy_atom_ang": -1.0, "binding_energy_eV": {"r²SCAN": 228.08, "RPBE": 228.04, "PBEsol": 228.04}, "shifts": [{"from": "the substrate's own line", "eV": {"r²SCAN": 0.19, "RPBE": 0.14, "PBEsol": 0.15}, "initial-state_part_in_r²SCAN_eV": 0.34, "final-state_part_in_r²SCAN_eV": -0.15}], "in_r²SCAN": {"bader_charge_without_and_with_the_hole_e": [0.46, 0.02], "correction_for_the_hole's_images_already_included_eV": 0.0}}], "agreement_of_the_functionals": {"shifts_whose_sign_they_agree_on": 6, "shifts_whose_sign_they_disagree_on": 0, "their_mean_span": "0.11 eV, or 18% of the shifts' mean size"}, "clean_face's_top_atoms'_binding_energies_in_r²SCAN_eV": ["Mo bonded to 2 O and 10 Mo, 1.1 Å deep: 228.29", "Mo bonded to O and 10 Mo, 1.2 Å deep: 228.05", "Mo bonded to 14 Mo, 3.4 Å deep: 228.01"], "structure": {"about": "In Å, with z along the outward normal. The atoms with lines are numbered, and the rest of the species and the slab's nearest atoms follow.", "cell_ang": [[10.891, 0.0, 0.0], [-3.63, 10.268, 0.0], [0.0, 0.0, 22.0]], "atoms": ["S1 0.00 0.00 0.00", "C2 0.15 1.57 0.93", "C3 -0.75 3.88 1.39", "C4 -1.02 2.52 0.77", "C5 -1.92 4.84 1.21", "Mo6 0.65 0.21 -2.50", "H -2.13 4.99 0.14", "H -2.84 4.45 1.65", "H -1.71 5.82 1.64", "H -0.53 3.76 2.46", "H 0.15 4.30 0.93", "H -1.94 2.08 1.17", "H -1.23 2.67 -0.31", "H 0.29 1.29 1.98", "H 1.07 2.01 0.55", "H -1.32 -0.23 0.18", "O 2.20 1.12 -1.40", "O -2.46 -1.51 -1.44", "Mo -0.23 2.82 -2.65", "O 1.20 3.64 -1.45", "Mo -1.95 0.13 -2.58", "Mo 1.58 -2.32 -2.63", "Mo -0.13 -1.10 -4.82", "Mo -2.84 2.70 -2.58", "Mo 1.70 1.46 -4.78", "Mo 3.52 0.14 -2.57", "O -3.35 1.07 -1.44", "Mo -1.15 5.38 -2.62", "O -4.26 3.64 -1.44", "O 0.27 6.20 -1.43", "O 3.00 -1.49 -1.43", "Mo -1.03 1.45 -4.82", "Mo -1.03 -2.44 -2.57", "Mo -3.74 5.27 -2.57", "Mo 2.62 2.70 -2.58", "Mo 2.58 -1.09 -4.76"]}, "run_times": ["the ground state of a slab in VASP, in PBEsol and then RPBE and then r²SCAN (87 atoms): 2,848 s on 16 vCPUs (AMD EPYC).", "a core hole of a slab in VASP, in PBEsol and then RPBE and then r²SCAN, 6 runs (87 atoms): 2,535 to 3,692 s each on 16 vCPUs (AMD EPYC)."]}